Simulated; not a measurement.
{"formula": "Cs2AuO2", "space_group": "I4/mmm", "property": "relaxed structure and formation energy", "method": {"name": "r²SCAN+rVV10", "program": "our DFT code"}, "notes": ["A learned potential took the relaxation's first steps, and DFT finished it. No distortion of lower symmetry was looked for, except any that an order of spins or orbitals brings, so the crystal may be unstable against one.", "The values with spin–orbit coupling rest on a further run, with no atom moved and the spins started along c. All the others leave it out. In our tests on six compounds, our DFT code and VASP differed by 0.01 eV per atom on average in the coupling's effect on the formation energy.", "The hull is built from a list of measured and predicted phases of these elements, in the same method. Most of those were relaxed by a learned potential and then loosely by DFT, which in a few left the potential's cell as it was.", "In our tests the cohesive energies of 22 transition metals missed by 0.4 eV per atom on average, and a compound carries its elements' errors in proportion.", "The formation energy is relative to bcc Cs, fcc Au and O₂ molecules.", "Our list of phases has no other structure of this formula, so none was compared.", "Its gap is called direct or indirect in the zone of the magnetic cell, which is twice as large as the crystal's primitive cell and folds its bands.", "Where the moments lie on non-metals, the gap in r²SCAN+rVV10 can be far narrower than a hybrid functional's.", "r²SCAN+rVV10 can choose the wrong magnetic order, or give one to a crystal that really has none."], "caution": "Some of these results are doubtful; see the notes after them.", "structure": {"cell": {"a": 4.35, "c": 14.088}, "sites": [["Cs", "4e", 0, 0, 0.347], ["Au", "2a", 0, 0, 0], ["O", "4e", 0, 0, 0.1359]], "relaxed_in": "r²SCAN+rVV10", "before_relaxation": {"source": "a calculated one from the Alexandria database", "space_group": "I4/mmm", "cell": {"a": 4.479, "c": 14.4}, "sites": [["Cs", "4e", 0, 0, 0.347], ["Au", "2a", 0, 0, 0], ["O", "4e", 0, 0, 0.1354]]}}, "values": {"formation_energy_eV_per_atom": -1.067, "energy_above_hull_meV_per_atom": 26, "cohesive_energy_eV_per_atom": 3.28, "band_gap_eV": 0.05, "gap_is_direct": false, "least_direct_gap_eV": 0.43, "density_g_per_cm3": 6.16, "volume_Å3_per_atom": 26.66, "magnetic_order": "antiferromagnetic", "kind_of_order_is_decided_in_this_method": false, "net_moment_μB_per_formula_unit": 0.0, "formation_energy_with_spin_orbit_eV_per_atom": -1.079, "band_gap_with_spin_orbit_eV": 0.0, "dimensions_of_bonding": 3, "is_polar": false, "nearest_neighbours_Å": {"Au–O": 1.92, "Cs–O": 2.97}, "neighbours": {"Cs": "5 O (1 at 2.97 and 4 at 3.09 Å) [CsO₅ square pyramid]", "Au": "2 O at 1.92 Å (180° apart)", "O": "1 Au at 1.92 Å and 5 Cs (1 at 2.97 and 4 at 3.09 Å)"}, "shortest_distances_of_other_pairs_Å": {"Cs–Au": 3.76}, "lowest_mixture_of_other_formulas": [{"formula": "Cs3AuO3", "space_group": "P2_1/c", "share_of_atoms": 0.7, "formation_energy_eV_per_atom": -1.153, "structure_is_by_analogy": true}, {"formula": "CsAuO", "space_group": "I4/mmm", "share_of_atoms": 0.3, "formation_energy_eV_per_atom": -0.954, "structure_is_from": "the Materials Project"}], "energy_above_that_mixture_meV_per_atom": 26}, "notes_on_the_results": {"notes": ["The relaxed crystal is itself among the listed phases, one from Alexandria.", "The magnetic order is undecided, since the lowest states are too close to rank with confidence. DFT often gives a metal weak moments that the real one lacks, so this one's may not be real.", "The starting structure's symmetry leaves electrons in a partly filled degenerate level, so strains that split it were tried too, and led to this state.", "A distortion to a lower symmetry strains the crystal by up to 2.0%, which is averaged out in the structure that is given.", "With spin–orbit coupling any gap is at most 0.05 eV."], "on_the_method": {"known_error": "On compounds with a large volume per atom in our tests, it missed measured formation enthalpies by 0.06 eV per atom and volumes by 1.7% on average. Its competing phases and elements may have used any of our builds. Put on one zero, their energies agreed within 0.13 meV per atom in nine of ten, but about one magnetic run in fifty ended in another state."}}, "run_times": {"relaxation_and_ground_state": ["The learned potential PET-MAD, first guess at the structure, which DFT may not use (5 atoms): 9 s on 4 vCPUs (AMD EPYC).", "Our DFT code, r²SCAN+rVV10 single point, 16 runs: from 7 s (5 atoms, 243 k-points, light settings) to 34 s (5 atoms, 288 k-points, spin-polarised, light settings) on 4 vCPUs (Intel Xeon), summing to 4.0 min.", "Our DFT code, r²SCAN+rVV10 single point, 9 runs (spin-polarised): from 5 s (10 atoms, 128 k-points, light settings) to 33 s (10 atoms, 360 k-points) on 16 vCPUs, summing to 2.1 min.", "Our DFT code, r²SCAN+rVV10 relaxation, 5 runs (spin-polarised): from 8 s (10 atoms, 80 k-points, 5 steps) to 48 s (10 atoms, 144 k-points, 6 steps) on 16 vCPUs, summing to 1.9 min.", "Our DFT code, r²SCAN+rVV10 single point with band energies, 4 runs (10 atoms, spin-polarised): from 13 s (360 k-points, bands at 17 k-points) to 30 s (360 k-points, bands at 25 k-points) on 16 vCPUs, summing to 85 s.", "Our DFT code, r²SCAN+rVV10+SOC single point with band energies (10 atoms, 108 k-points, bands at 12 k-points): 45 s on 16 vCPUs (Intel Xeon).", "Together these used 1.9 vCPU-hours."]}}